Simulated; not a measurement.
{"formula": "Au8GaAl2", "space_group": "C2/m", "property": "orbital make-up of the electronic states", "method": {"name": "r²SCAN, with Löwdin's projections of the states", "program": "our DFT code", "known_error": "In our tests on 61 crystals, our DFT code and VASP agreed within 0.05 eV on a centre and 1 point on a share nine times in ten, but another choice of orbitals often changes a share by 10 to 60% of itself, and typically moves a centre by 0.1 eV, or by 0.3 for an early metal's d and 0.7 for a metal's p."}, "notes": ["Our DFT code projects the states on free atoms' orbitals, made orthogonal by Löwdin's method, and our own script averages over energy, so counts and shares are approximate.", "A shell's centre is the mean energy of the middle 80% of its filled states, over all its element's atoms, and its marks are the means around their 10% and 90% points. Its count includes its share of the bonds, so a formally empty shell has one too.", "Energies are from the Fermi level, and states are counted down to −12 eV, or −17 for Ga 4s, Ga 4p and Al 3p. A shell may have gaps between its marks, so its centre is a mean and needn't be a level. Weight in a distant band can pull a mark far out, and the centre too.", "Densities of states are of both spins, and are converged to about 5%, except beside narrow peaks and in dips. Those at the Fermi level are averaged over about 0.1 eV, so beside a steep edge they take in its tail.", "The rest of the states lies in shells that aren't named, such as most elements' outer s, or in no orbital, as between the atoms. Most metals' empty p shells aren't projected on, so their neighbours' counts and shares take in part of that weight.", "These states are calculated without spin–orbit coupling, which would split Au 5d."], "structure": {"cell": {"a": 7.443, "b": 13.567, "c": 4.61, "beta": 125.31}, "sites": [["Au", "4g", 0, 0.1201, 0], ["Au", "4i", 0.3595, 0, 0.1259], ["Au", "8j", 0.24, 0.3162, 0.2505], ["Ga", "2c", 0, 0, 0.5], ["Al", "4h", 0, 0.3415, 0.5]], "relaxed_in": "r²SCAN", "starting_structure": "a calculated one from the Alexandria database"}, "values": {"filled_shells": {"Au 5d": {"electrons_per_atom": 9.7, "centre_eV": -5.0, "lower_mark_eV": -6.8, "upper_mark_eV": -3.2}, "Ga 4s": {"electrons_per_atom": 1.4, "centre_eV": -6.69, "lower_mark_eV": -9.6, "upper_mark_eV": -1.3}, "Ga 4p": {"electrons_per_atom": 2.4, "centre_eV": -4.21, "lower_mark_eV": -7.8, "upper_mark_eV": -0.7}, "Al 3p": {"electrons_per_atom": 2.5, "centre_eV": -4.34, "lower_mark_eV": -7.9, "upper_mark_eV": -0.7}}, "states_at_the_fermi_level_per_eV_per_atom": 0.21, "mean_states_per_eV_per_atom_in_ranges_from_the_fermi_level": {"−1.5 to 0 eV": 0.28, "−0.3 to 0 eV": 0.23, "0 to 0.3 eV": 0.21, "0 to 1.5 eV": 0.25}, "shares_at_the_fermi_level_percent": {"Al 3p": 25, "Au 5d": 22, "Ga 4p": 13, "Ga 4s": 3, "the rest": 38}, "states_at_the_fermi_level_per_eV_per_atom_of_its_element": {"Au 5d": 0.063, "Ga 4s": 0.069, "Ga 4p": 0.3, "Al 3p": 0.29}}, "ground_state": {"method": "r²SCAN", "program": "our DFT code", "energy_above_hull_meV_per_atom": 23, "magnetic_order": "none"}, "notes_on_the_results": {"notes": ["Within 1.5 eV of the Fermi level the density of states, per eV and atom and averaged over about 0.1 eV, is highest (0.34) at the lower end of that range. Within 1.5 eV of the Fermi level it is lowest (0.21) at +0.10 eV."]}, "run_times": {"this_property": ["Our DFT code, r²SCAN single point with density of states (11 atoms, 8×8×8 k-mesh, 15×15×15 k-mesh for the density of states): 79 s on 16 vCPUs (AMD EPYC)."]}}